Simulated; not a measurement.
{"formula": "Ta2Co2Pd", "space_group": "P4/mbm", "property": "optical response and colour of a metal", "method": {"name": "r²SCAN", "program": "dft", "known_error": "In our tests on 21 metals, its reflectance near 633 nm missed the measured one by 4 percentage points in the median, but by 19 to 28 in copper, TiN and AuAl₂, and in an earlier test by 38 in VN."}, "notes": ["The spectrum is that of independent particles, without local fields or spin–orbit coupling. The free electrons' damping isn't calculated, but taken as 0.1 eV. The transitions between bands are smeared by 0.1 eV, and their lifetimes, which would smooth peaks and dips, are left out.", "A reflectance is a flat surface's at normal incidence, and the colour is that of its mirror reflection in daylight. They and ε are means over polarisations. The film is free-standing and has that mean ε, and the sunlight is AM1.5G. The sphere is far smaller than the wavelength, and a value for a range is a mean over photon energy. The dip is the lowest clear local minimum from 390 to 750 nm, and its place is only rough.", "These are the figures of the magnetic order that is given, and can change much with that order. The plasma energy and colour can be far off if the moments are false.", "The lowest plasmon is taken as the first energy at which ε₁ rises through zero with an ε₂ under 2, or under 5 if that zero is sharp. The strongest peak of energy loss can lie far higher. Over 8 eV ε₁ often grazes zero, so the plasmon can be many eV wide, and another zero could have counted. Its energy hasn't been tested against measurement.", "The remaining notes are on the crystal's structure and ground state.", "r²SCAN puts the magnetic metals Cr, Fe and Co too low in energy beside many of their compounds, so one that has been made can seem unstable, most of all where that element is among its competing phases.", "r²SCAN can give a metal moments that are too large, or that the real one lacks, and can choose the wrong order."], "values": {"unscreened_plasma_energy_of_free_electrons_eV": 2.89, "least_unscreened_plasma_energy_over_polarisations_eV": 2.3, "polarisation_of_plasmon_and_onset": "along c", "lowest_plasmon_eV": 16.03, "interband_onset_eV": null, "reflectance_percent": {"450 nm": 53, "550 nm": 52, "633 nm": 53, "650 nm": 53}, "permittivity_at_633_nm": {"ε1": 8.4, "ε2": 25}, "dip_in_reflectance": {"wavelength_nm": 510, "reflectance_percent": 50}, "interband_ε2": {"0.5 eV": 51, "0.75 eV": 52, "1 eV": 39, "1.25 eV": 32, "1.5 eV": 26, "2 eV": 24, "3 eV": 22, "5 eV": 14}, "colour_CIELAB": {"L*": 77, "a*": 2, "b*": -1, "C*": 2}, "sunlight_absorbed_by_an_opaque_piece_percent": 44, "daylight_through_a_10_nm_film_percent": 19, "width_of_hyperbolic_range_eV": 0.0, "absorption_of_a_small_sphere_in_water_um2_per_um3": {"400 to 700 nm": 9.4, "700 to 1350 nm": 4.3}, "mean_interband_ε2_from_800_to_2500_nm": 40}, "structure": {"cell": {"a": 6.896, "c": 2.976}, "sites": [["Ta", "4g", 0.169, 0.669, 0], ["Co", "4h", 0.3698, 0.8698, 0.5], ["Pd", "2b", 0, 0, 0.5]], "relaxed_in": "r²SCAN", "starting_structure": "a calculated one from the Alexandria database"}, "ground_state": {"method": "r²SCAN", "program": "dft", "energy_above_hull_meV_per_atom": 57, "magnetic_order": "antiferromagnetic"}, "notes_on_the_results": {"notes": ["The free electrons' plasma energy is 2.89 eV (2.3 across c and 3.8 along c). The plasmon is given for light polarised along c, where the crystal conducts best. That polarisation's ε₁ first rises through zero at 1.12 eV, but with an ε₂ of 36 that is too damped to count as a plasmon. The lowest zero that is sharp, or has little loss, is the plasmon at 16.03 eV.", "For light polarised along c, the ε₂ of the transitions between bands is already over 1 at 0.3 eV, the lowest energy that is looked at, so no onset is given. A clear window, in which it stays under 1 just above the plasmon, is looked for only where the plasmon lies under 5 eV.", "The absorption of a small sphere of it in water has no strong, clear peak between 0.5 and 5 eV, but rises to 37 μm² per μm³ by 5 eV. The sphere's plasmon needs ε₁ near −3.5 and a small ε₂.", "From 0.3 eV, the lowest energy that is looked at, to 1.11 eV, ε₁ is negative for one polarisation and positive for another, and that is the widest of several such stretches. But to count as hyperbolic it has to be larger in size than ε₂ in both, and no such range is 0.05 eV wide. Within that stretch it comes nearest at 0.45 eV, where ε is 22 + 52i across c and −36 + 86i along c."]}, "run_times": {"this_property": ["r²SCAN single point with independent-particle optics (10 atoms, 600 k-points, 300-point k-mesh for the optics, 175 bands, k·p interpolation between the k-points, spin-polarised): 88 s on 16 vCPUs (AMD EPYC)."]}}